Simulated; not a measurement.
{"formula": "CeU2O7", "space_group": "C2/m", "property": "magnetic ground state among collinear orders", "method": {"name": "r²SCAN+U (U = 1 eV on Ce and 1 eV on uranium)", "program": "dft", "known_error": "On oxides and halides of Ce and uranium we have tested it on only two measured magnets, which are too few to give its error."}, "notes": ["The moments are spins alone, and a site's is that within a sphere whose radius is about 0.4 of its atom's shortest bond.", "The values with spin–orbit coupling rest on a further run, with no atom moved and the spins started along c. All the others leave it out. A small change in an actinide's spin doesn't show that the coupling matters little.", "The moments on uranium are the spins alone, without the orbital moment, which opposes the spin and is usually as large or larger. The real moments on uranium, and their order, may be quite different, or they may vanish.", "The ground state's two gaps alone don't show whether spin–orbit coupling has inverted the bands.", "In our tests on UO₂, CeO₂ and CeF₃, the gap in r²SCAN+U was about 1 to 3 eV too narrow (against the measured gaps in Chen and Kaltsoyannis, J. Phys. Chem. C 126, 11426, 2022; Lukens et al., Chemical Science, 2023; and Itoh et al., Journal of Luminescence, 2009).", "With spin–orbit coupling a gap in r²SCAN+U is usually too narrow, unless the bands are inverted, so it needn't be nearer the real one than the gap without."], "caution": "Some of these results are doubtful; see the notes after them.", "structure": {"cell": {"a": 6.521, "b": 3.995, "c": 10.594, "beta": 103.73}, "sites": [["Ce", "2a", 0, 0, 0], ["U", "4i", 0.4407, 0, 0.2994], ["O", "2d", 0, 0.5, 0.5], ["O", "4i", 0.0802, 0, 0.2221], ["O", "4i", 0.2205, 0, 0.6672], ["O", "4i", 0.3638, 0, 0.0785]], "relaxed_in": "r²SCAN+U (U = 1 eV on Ce and 1 eV on uranium)", "starting_structure": "a calculated one from the Alexandria database"}, "values": {"magnetic_order": "antiferromagnetic", "kind_of_order_is_decided_in_this_method": true, "net_moment_μB_per_formula_unit": 0.0, "site_moments_μB": {"U": [0.85, -0.85]}, "with_spin_orbit": {"sizes_of_spin_moments_μB": {"U": 0.76}}, "without_it_on_the_same_k_points": {"sizes_of_spin_moments_μB": {"U": 0.85}}, "list_of_orders": [{"order": "the ground state's order (spins opposed in half of the U–U pairs at 3.82 Å, all at 4.13 Å, half at 6.55 Å and none at 6.57 Å)", "energy_meV_per_magnetic_atom": -3.6}, {"order": "spins opposed in half of the U–U pairs at 3.82 Å, all at 4.13 Å, half at 6.55 Å and all at 6.57 Å", "energy_meV_per_magnetic_atom": -3.5}, {"order": "spins opposed in none of the U–U pairs at 3.82 Å, all at 4.13 Å, none at 6.55 Å and none at 6.57 Å", "energy_meV_per_magnetic_atom": -2.9}, {"order": "spins opposed in none of the U–U pairs at 3.82 Å, all at 4.13 Å, all at 6.55 Å and all at 6.57 Å", "energy_meV_per_magnetic_atom": -2.5}, {"order": "parallel spins", "energy_meV_per_magnetic_atom": 0}]}, "ground_state": {"method": "r²SCAN+U", "program": "dft", "energy_above_hull_meV_per_atom": 62}, "notes_on_the_results": {"notes": ["By their coarse meshes of k-points, the list's energies can be several meV off.", "The crystal's relaxation began in space group R-3m with 10 atoms in the primitive cell, and didn't keep that symmetry.", "Spins are opposed in half of the U–U pairs at 3.82 Å and in all at 3.99 Å. The spins form (1 −1 1) layers 1.6 Å apart, two up and two down. The pairs that O bridges at over 140° are U–O–U at 4.13 Å (180°), all opposed.", "This is the lowest state found from 13 collinear starts. The list's distances and energies, per U, are from rougher runs with fewer k-points, on the structure relaxed from parallel spins. With the full k-points, and relaxed only where that promised a gain, this state lies 3.4 meV per U below parallel spins. Relaxing this order promised next to no gain, so its structure is the one to which the parallel start relaxed. The list leaves out further states, from −0.5 up. In the list, the state at 0 is a metal.", "The electrons with a U may settle in several states, and this is the lowest that a search found in this cell. The orbitals with a U have less symmetry than the starting structure, and the atoms were free to follow. An order of f orbitals can distort a crystal far more here than it really does."]}}